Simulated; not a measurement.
{"formula": "BN", "space_group": "F-43m", "property": "the optical frequencies, with the atoms that move in each", "method": {"name": "lattice dynamics at Γ, starting from the crystal as relaxed in PBEsol", "program": "our DFT code", "run_in": "PBEsol", "as_run": ["Our DFT code calculated the vibrations at Γ by perturbation theory in PBEsol, for the relaxed crystal."], "in_general": "The harmonic frequencies at the zone centre of the primitive cell are calculated in the ground state's own method and magnetic order, for a metal or an insulator. They leave out the longitudinal shift, anharmonicity and the rest of the zone, so they can't show that a crystal is stable. Against 15 or more crystals' measurements, r²SCAN's and HSE06's highest frequency was typically 2 or 3% off, more if soft. Our DFT code gives the force constants, or VASP the forces on displaced atoms, from which our own scripts take them. The scripts impose the crystal's symmetry and the acoustic sum rule, and find the modes."}, "notes": ["Our DFT code calculated the vibrations at Γ by perturbation theory in PBEsol, for the relaxed crystal."], "structure": {"cell": {"a": 3.606}, "sites": [["B", "4a", 0, 0, 0], ["N", "4c", 0.25, 0.25, 0.25]], "relaxed_in": "PBEsol", "starting_structure": "a measured one from the Crystallography Open Database"}, "values": {"lowest_optical_vibration_at_Γ_in_cm⁻¹": 1047, "highest_vibration_at_Γ_without_the_longitudinal_shift_in_cm⁻¹": 1047}, "notes_on_the_results": {"notes": ["Optical vibrations at Γ in cm⁻¹: 1047 (×3). Its kinetic energy is 56% B and 44% N. In a polar crystal these are the transverse frequencies.", "Each element's frequency in cm⁻¹, if one of its atoms moved in every primitive cell, all in step, with the other atoms held, as a root mean square over sites and directions: B 786 and N 691. That leaves out the forces between an atom and its own copies, the nearest 2.5 Å away, so an atom that moved alone could be far faster. The root mean square of all the frequencies at Γ, with the three acoustic ones as zero, is 740 cm⁻¹."]}, "run_times": {"this_calculation": ["Our DFT code, PBEsol DFPT Γ-point phonons with their ground state (2 atoms, 9×9×9 k-mesh): 3 s on 4 vCPUs (Intel Xeon)."]}}